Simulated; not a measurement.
{"formula": "Zr2Ni2Cu2InAl", "space_group": "P-4m2", "property": "electric field gradients and quadrupole couplings", "method": {"name": "r²SCAN", "program": "our DFT code", "known_error": "In our tests on 74 crystals, 83 quadrupole couplings of various elements lay typically 10% from the measured ones, and within 25% four times in five, though small ones can be far off."}, "notes": ["The gradients are for atoms at rest. Vzz is the tensor's principal value of largest size. A coupling is the size of eQVzz/h, for the isotope's tabulated quadrupole moment Q (Stone, IAEA, INDC(NDS)-0833, 2021). A site's number counts its element's sites in the structure's order.", "Spin–orbit coupling is left out, which can move the gradients at and beside In. In our tests it moved some heavy elements' by next to nothing, and Bi's in Bi₂Se₃ by over half.", "The gradient at Ni is less sure than the known error says. In our repeats of gradients over 0.3 × 10²¹ V/m² that passed our other checks, our DFT code's and VASP's sizes differed by over a quarter at 17 of 48 sites of Ni and 12 of 44 of Ir, against 4% of all others.", "At Zr1, Zr2, Ni and Al, a coarser mesh of k-points may change the gradient by up to a quarter, or by 0.04 × 10²¹ V/m² where it is small."], "caution": "Some of these results are doubtful; see the notes after them.", "values": {"sites": {"Zr1": {"Vzz_1e21_V_per_m2": -2.19, "asymmetry": 0.0, "isotope": "91Zr", "quadrupole_coupling_size_MHz": 9.3, "highest_NQR_line_MHz": 2.79}, "Zr2": {"Vzz_1e21_V_per_m2": 2.66, "asymmetry": 0.0, "isotope": "91Zr", "quadrupole_coupling_size_MHz": 11.3, "highest_NQR_line_MHz": 3.4}, "Ni": {"Vzz_1e21_V_per_m2": 0.91, "asymmetry": 0.73, "isotope": "61Ni", "quadrupole_coupling_size_MHz": 3.58, "highest_NQR_line_MHz": 1.94}, "Cu": {"Vzz_1e21_V_per_m2": 1.13, "asymmetry": 0.56, "Vzz_axis": "at right angles to c", "isotope": "63Cu", "quadrupole_coupling_size_MHz": 6.03, "highest_NQR_line_MHz": 3.17}, "In": {"Vzz_1e21_V_per_m2": null}, "Al": {"Vzz_1e21_V_per_m2": 0.1, "asymmetry": 0.0, "isotope": "27Al", "quadrupole_coupling_size_MHz": 0.371, "highest_NQR_line_MHz": 0.111}}}, "structure": {"cell": {"a": 4.403, "c": 6.245}, "sites": [["Zr", "1a", 0, 0, 0], ["Zr", "1c", 0.5, 0.5, 0.5], ["Ni", "2g", 0, 0.5, 0.2675], ["Cu", "2g", 0, 0.5, 0.7336], ["In", "1b", 0.5, 0.5, 0], ["Al", "1d", 0, 0, 0.5]], "relaxed_in": "r²SCAN", "starting_structure": "a calculated one from the Open Quantum Materials Database"}, "ground_state": {"method": "r²SCAN", "program": "our DFT code", "energy_above_hull_meV_per_atom": 11, "magnetic_order": "none"}, "notes_on_the_results": {"notes": ["In 10²¹ V/m², Vzz comes out as +0.12 (asymmetry 0.00) at In. That isn't given as a value, since it changes much with the k-points.", "By Löwdin's projections, Cu's d orbitals hold 9.69 electrons, and dxy + dx²−y² − (dxz + dyz)/2 − dz² is 0.00, with z along the axis of Vzz. These counts move charge from anions to cations, so they compare only between sites with like neighbours, and to about 0.03 electron. A positive imbalance makes Vzz more positive, but uneven p orbitals, which aren't counted, often outweigh it."]}, "run_times": {"this_property": ["Our DFT code, r²SCAN single point with electric field gradients (8 atoms, 3,042 k-points): 27 s on 16 vCPUs (AMD EPYC).", "Our DFT code, r²SCAN single point with electric field gradients (8 atoms, 1,400 k-points): 32 s on 4 vCPUs (AMD EPYC).", "Our DFT code, r²SCAN single point (8 atoms, 720 k-points): 27 s on 4 vCPUs (AMD EPYC).", "Together these used 11 vCPU-minutes."]}}